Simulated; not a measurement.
{"formula": "Ti(SO4)2", "space_group": "R3", "property": "electric field gradients and quadrupole couplings", "method": {"name": "r²SCAN", "program": "dft", "known_error": "In our tests on 74 crystals, 83 quadrupole couplings of various elements lay typically 10% from the measured ones, and within 25% four times in five, though small ones can be far off."}, "notes": ["The gradients are for atoms at rest. Vzz is the tensor's principal value of largest size. A coupling is the size of eQVzz/h, for the isotope's tabulated quadrupole moment Q (Stone, IAEA, INDC(NDS)-0833, 2021). A site's number counts its element's sites in the structure's order.", "The remaining notes are on the crystal's structure and ground state.", "The gap in r²SCAN is typically 20 to 30% too narrow, by our tests."], "caution": "The crystal's structure or ground state is in some doubt; see the notes after the results.", "values": {"sites": {"Ti1": {"Vzz_1e21_V_per_m2": -0.55, "asymmetry": 0.0, "Vzz_axis": "along c", "isotope": "49Ti", "quadrupole_coupling_size_MHz": 3.27, "highest_NQR_line_MHz": 0.701}, "Ti2": {"Vzz_1e21_V_per_m2": 0.71, "asymmetry": 0.0, "Vzz_axis": "along c", "isotope": "49Ti", "quadrupole_coupling_size_MHz": 4.25, "highest_NQR_line_MHz": 0.911}, "Ti3": {"Vzz_1e21_V_per_m2": -0.51, "asymmetry": 0.0, "Vzz_axis": "along c", "isotope": "49Ti", "quadrupole_coupling_size_MHz": 3.06, "highest_NQR_line_MHz": 0.657}, "S1": {"Vzz_1e21_V_per_m2": -5.93, "asymmetry": 0.09, "isotope": "33S", "quadrupole_coupling_size_MHz": 9.96, "highest_NQR_line_MHz": 4.99}, "S2": {"Vzz_1e21_V_per_m2": -5.32, "asymmetry": 0.32, "isotope": "33S", "quadrupole_coupling_size_MHz": 8.93, "highest_NQR_line_MHz": 4.54}, "O1": {"Vzz_1e21_V_per_m2": 14.5, "asymmetry": 0.0, "isotope": "17O", "quadrupole_coupling_size_MHz": 8.98, "highest_NQR_line_MHz": 2.7}, "O2": {"Vzz_1e21_V_per_m2": 14.2, "asymmetry": 0.09, "isotope": "17O", "quadrupole_coupling_size_MHz": 8.82, "highest_NQR_line_MHz": 2.64}, "O3": {"Vzz_1e21_V_per_m2": 14.3, "asymmetry": 0.16, "isotope": "17O", "quadrupole_coupling_size_MHz": 8.83, "highest_NQR_line_MHz": 2.63}, "O4": {"Vzz_1e21_V_per_m2": 14.3, "asymmetry": 0.08, "isotope": "17O", "quadrupole_coupling_size_MHz": 8.82, "highest_NQR_line_MHz": 2.64}, "O5": {"Vzz_1e21_V_per_m2": 11.3, "asymmetry": 0.04, "isotope": "17O", "quadrupole_coupling_size_MHz": 6.98, "highest_NQR_line_MHz": 2.09}, "O6": {"Vzz_1e21_V_per_m2": 11.1, "asymmetry": 0.06, "isotope": "17O", "quadrupole_coupling_size_MHz": 6.88, "highest_NQR_line_MHz": 2.06}, "O7": {"Vzz_1e21_V_per_m2": 14.1, "asymmetry": 0.04, "isotope": "17O", "quadrupole_coupling_size_MHz": 8.73, "highest_NQR_line_MHz": 2.62}, "O8": {"Vzz_1e21_V_per_m2": 14.0, "asymmetry": 0.15, "isotope": "17O", "quadrupole_coupling_size_MHz": 8.68, "highest_NQR_line_MHz": 2.59}}}, "structure": {"cell": {"a": 8.244, "c": 22.873}, "sites": [["Ti", "3a", 0, 0, 0], ["Ti", "3a", 0, 0, 0.1995], ["Ti", "3a", 0, 0, 0.5015], ["S", "9b", 0.0056, 0.2969, 0.1027], ["S", "9b", 0.0532, 0.6666, 0.2694], ["O", "9b", 0.0341, 0.2103, 0.0486], ["O", "9b", 0.0421, 0.8291, 0.2441], ["O", "9b", 0.0787, 0.8602, 0.5539], ["O", "9b", 0.1491, 0.6715, 0.6147], ["O", "9b", 0.1522, 0.4447, 0.4281], ["O", "9b", 0.1689, 0.7233, 0.3194], ["O", "9b", 0.1857, 0.4518, 0.8153], ["O", "9b", 0.2016, 0.4422, 0.1217]], "relaxed_in": "r²SCAN", "starting_structure": "a calculated one from the Materials Project"}, "ground_state": {"method": "r²SCAN", "program": "dft", "energy_above_hull_meV_per_atom": 22, "magnetic_order": "none"}, "notes_on_the_results": {"notes": ["The remaining notes are on the crystal's structure and ground state.", "The crystal lies 22 meV per atom above another structure of this formula, one from our own calculations in space group P-3."]}, "run_times": {"this_property": ["r²SCAN single point with electric field gradients (33 atoms, 98 k-points): 15 s on 16 vCPUs (AMD EPYC)."]}}